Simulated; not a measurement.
{"formula": "PbTiO3", "space_group": "C2/c", "property": "point defect", "of": {"defect": "Ni on Ti's site", "site": ["Ti", "4e", 0, 0.6977, 0.25]}, "method": {"name": "r²SCAN supercell at one k-point, searched from several starting structures in PBEsol, relaxed in VASP, given its energies by single points in our DFT code, corrected for its size, and set against HSE06's band edges", "program": "VASP 6.6.1 for the supercells' structures, with our DFT code for their energies, our DFT code for the band edges and the permittivity, and pydefect 0.10.1 for the correction", "known_error": "Twenty-nine levels of Ti to Cu, nearly all in tetrahedral semiconductors, were 0.2 eV from measured ones on average, but both in gaps of over 3.5 eV were 0.8 too high; formation energies were 0.5 eV off for Schottky and Frenkel pairs, nearly all in halides, and a like calculation of neutral oxygen vacancies was 0.8 eV off. All those tests but the oxygen vacancies' had VASP's energies for the supercells, and not our DFT code's. The cells weren't relaxed again in our DFT code, which would usually change the energies only slightly. A capture's relaxation and emission peak are more sensitive to that."}, "notes": ["Where Ni has a partly filled d or f shell, its levels are less sure, since r²SCAN misplaces such a shell.", "The remaining notes are on the crystal's structure and ground state.", "In a wide-gap oxide of Ti, V, Nb, Ta, Mo or W, the gap in r²SCAN is typically 0 to 15% below the measured edge of absorption, by our tests."], "caution": "The crystal's structure or ground state is in some doubt; see the notes after the results.", "structure": {"cell": {"a": 10.282, "b": 11.968, "c": 5.163, "beta": 88.39}, "sites": [["Pb", "8f", 0.1973, 0.1523, 0.2499], ["Ti", "4e", 0, 0.4304, 0.25], ["Ti", "4e", 0, 0.6977, 0.25], ["O", "8f", 0.0962, 0.4388, 0.9158], ["O", "8f", 0.102, 0.323, 0.4198], ["O", "8f", 0.1381, 0.2159, 0.8516]], "relaxed_in": "r²SCAN", "starting_structure": "a calculated one from the Alexandria database"}, "values": {"host_band_gap_eV": 3.85, "stable_charges": [4, 2, 0, -1, -2, -4], "further_charges_may_be_stable": true, "transition_levels": [{"charges": "+4/+2", "above_valence_band_eV": 0.38, "below_conduction_band_eV": 3.47}, {"charges": "+2/0", "above_valence_band_eV": 0.64, "below_conduction_band_eV": 3.22}, {"charges": "0/-1", "above_valence_band_eV": 1.62, "below_conduction_band_eV": 2.24}, {"charges": "-1/-2", "above_valence_band_eV": 1.79, "below_conduction_band_eV": 2.07}, {"charges": "-2/-4", "above_valence_band_eV": 3.48, "below_conduction_band_eV": 0.38}], "formation_energy_with_fermi_level_at_valence_band_top_eV": {"+4": -0.96, "+3": -0.55, "+2": -0.19, "+1": 0.54, "0": 1.08, "-1": 2.7, "-2": 4.49, "-3": 8.16, "-4": 11.44}, "formation_energy_with_fermi_level_in_mid_gap_eV": 0.64, "growth_for_these_energies": {"favours_the_defect": "most", "chemical_potentials_from_elements_at_0_K_eV": {"Ni": -1.24, "Ti": -7.89}, "in_equilibrium_with": ["the phases into which the crystal would decompose, in its place", "O₂ gas at 1000 K and 1 bar", "solid PbO from the Materials Project", "solid PbTi₃O₇ from the Materials Project", "solid NiO from the Materials Project"]}, "unpaired_electrons": {"+4": 0, "+2": 0, "0": 0, "-1": 1, "-2": 2, "-4": 0}, "capture_of_a_carrier": {"charge_before": -1, "captures": "electron", "zero_phonon_line_eV": 2.07, "relaxation_energy_eV": 1.08, "mean_phonon_energy_meV": 58, "huang_rhys_factor": 18.6, "classical_barrier_to_nonradiative_capture_eV": 0.22, "emission_peak_if_radiative_eV": 0.98, "emission_width_at_300_K_eV": 0.66}}, "ground_state": {"method": "r²SCAN", "program": "our DFT code", "energy_above_hull_meV_per_atom": 44, "magnetic_order": "none"}, "notes_on_the_results": {"notes": ["Charges from +4 to −4 were calculated, in a supercell of 60 atoms whose images lie 9.5 Å apart. There, at one mean-value k-point, away from Γ, VASP relaxed 48 defect structures with PBEsol, and then, with r²SCAN, the best at each charge that the defect held. A relaxation stops, often at its first step in the second functional, once it is predicted to gain under 4 meV more in the first or 8 meV in the second, and that gain is counted. One that runs out of steps may have up to 50 meV left. The size correction (after Kumagai and Oba) uses a static permittivity of 22 to 56 by axis. Of two sites it is on the one that is lowest at a charge of −2, by 0.04 eV in PBEsol. Its other charges were started only there, and on another site its levels may differ.", "Aligned by the mean electrostatic potential, HSE06's valence-band top lies 0.45 eV below r²SCAN's, and its conduction-band bottom 0.42 eV above r²SCAN's, whose gap is 2.99 eV with the supercell's settings. These values leave out spin–orbit coupling, which narrows the ground state's gap by 0.09 eV. Unless it is said below, a deep level stays put while those edges move, so its depth changes by that edge's shift.", "The formation energies and levels are from single points in our DFT code with r²SCAN, at the same k-point, on the structures that VASP relaxed: the perfect cell's and the defect's at charges of +4, +3, +2, +1, 0, −1, −2, −3 and −4. The elements' energies are our DFT code's too, as the chemical potentials are. The structures, the spins, the orbitals that decide which states count and the relaxation that follows a capture are VASP's. So are r²SCAN's own gap and band edges above, and the energy by which the perfect crystal traps a carrier, which therefore compares only roughly with the energies here.", "The level (+4/+2) takes more than one electron at once, but there the charge +3 lies 0.02 eV higher, so near that a negative U isn't shown. The level (+2/0) takes more than one electron at once, but there the charge +1 lies 0.09 eV higher, so near that a negative U isn't shown. The level (−2/−4) takes more than one electron at once (negative U), and there the charge −3 lies 0.20 eV higher.", "At a charge of −2, with two unpaired electrons and 83% of the atoms' spin on one Ni, it has 6 O at 1.99 to 2.15 Å, where Ti had 6 O at 1.84 to 2.10 Å. At a charge of −1, with one unpaired electron and 77% of the atoms' spin on one Ni, it has 6 O at 1.89 to 2.12 Å, where Ti had 6 O at 1.84 to 2.10 Å. At a charge of 0, it has 6 O at 1.87 to 1.92 Å, where Ti had 6 O at 1.84 to 2.10 Å. At a charge of −4, it has 2 O at 1.81 to 1.85 Å, where Ti had 6 O at 1.84 to 2.10 Å (of which 4 O are now 2.43 to 3.42 Å away), and lies 1.2 Å off the site. At a charge of +2, it has 6 O at 1.84 to 1.92 Å, where Ti had 6 O at 1.84 to 2.10 Å, and one Pb atom has moved 0.7 Å towards the defect's site.", "These energies put the crystal 17 meV per atom above its competing phases of other formulas, which is within the functional's error, so it is taken as level with them, which narrows the chemical potentials' range or fixes them.", "At a charge of −1 the defect can capture an electron from the conduction-band bottom, which frees 2.07 eV. The atoms then move, by 3.3 amu^½ Å in mass-weighted distance, and give 1.08 eV to phonons, so the emission peaks at 0.98 eV. Of that relaxation, 0.33 eV is the correction for the cell's size, mostly for the ions' polarisation beyond it. The motion and its forces are only those within the cell. By the forces that set off that motion, the phonons' mean energy is 58 meV, and so the Huang–Rhys factor is 19. That makes the band 0.59 eV wide at half its height in the cold, and 0.66 eV at 300 K. The two states' parabolas cross 0.22 eV up, which is the classical barrier to capture without light. Any error in HSE06's gap passes into these energies. Stiff modes rule the phonons' mean energy, so the Huang–Rhys factor is a lower bound. This isn't the light of a transition within Ni's own d or f shells, which wasn't calculated. The electron is taken from its band's edge, though by this method it first traps itself in this crystal, by 0.45 eV, which would lower the zero-phonon line by as much. In our tests in GaN, this method's emission peaks were 0.15 to 0.9 eV too low.", "O₂ is taken as no richer than at 1000 K and 1 bar, and all else is at 0 K. With the Fermi level less than 0.24 eV above the valence-band top, or less than 1.61 eV below the conduction-band bottom, its energy is below zero, so it would form until it had pushed the Fermi level back.", "The level (+4/+2) lies inside r²SCAN's own valence band, and would leave the gap if it moved with that edge to HSE06's. The level (−2/−4) lies inside r²SCAN's own conduction band, and would leave the gap if it moved with that edge to HSE06's. By this method, the last hole at a charge of +4 is bound hardly more deeply, if at all, than one that traps itself in the perfect crystal, which gains 0.37 eV with its self-interaction avoided. So it may belong or pass to the host, and that charge may not be stable. By this method, the last electron at a charge of −4 is bound hardly more deeply, if at all, than one that traps itself in the perfect crystal, which gains 0.45 eV with its self-interaction avoided. So it may belong or pass to the host, and that charge may not be stable. The charge −1 is stable by only 0.09 eV, which is within this method's error, so it may not be stable at all. Its structure at a charge of +4 isn't described here, and may differ by bonds that are broken or made. Only the nearest neighbours are listed, so longer bonds may be left out. In such a compound of Pb and Ti, HSE06's gap may be too wide as well as too narrow, and the levels' depths err with it. The edges' error also passes into the formation energies of charged states, and of those with a shallow or localised carrier.", "The remaining notes are on the crystal's structure and ground state.", "The crystal's relaxation moved far from the starting structure.", "The crystal lies 44 meV per atom above another structure of this formula, a measured one (COD 2107521) in space group P4mm."]}, "run_times": {"this_property": ["Our DFT code, r²SCAN single point (20 atoms, 30 k-points): 6 s on 4 vCPUs (AMD EPYC).", "Our DFT code, HSE06 single point with band energies (20 atoms, 16 k-points, bands at 3 k-points): 80 s on 16 vCPUs (Intel Xeon).", "Our DFT code, r²SCAN single point with band energies (20 atoms, 54 k-points, bands at 4 k-points): 16 s on 4 vCPUs (Intel Xeon).", "Our DFT code, r²SCAN DFPT Γ-point phonons, permittivity and Born charges with their ground state (20 atoms, 30 k-points, further k-points of its own for the field's response): 29 s on 16 vCPUs (AMD EPYC).", "pydefect, finite-size charge corrections, 57 runs: 2 to 3 s each on 4 vCPUs, summing to 2.0 min.", "Our DFT code, r²SCAN single point, 10 runs (60 atoms, 1 k-point): from 20 s (charged cell) to 2.0 min (spin-polarised, charged cell) on 4 vCPUs (Intel Xeon), summing to 9.6 min.", "Its runs, timed or not, include those on the perfect crystal, and any on an element, but not those behind its hull of competing phases."]}}